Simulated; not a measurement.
{"formula": "Cu2MnF8", "space_group": "Fmm2", "property": "relaxed structure and formation energy", "method": {"name": "r²SCAN+U (U = 3 eV on Cu and 1.7 eV on Mn)", "program": "dft", "known_error": "On oxides, oxysalts and halides of mono- and divalent Cu in our tests, each left out of the fit of its elements' energies, it missed measured formation enthalpies by 0.02 eV per atom on average. Its competing phases and elements may have used one too. Put on one zero, their energies agreed within 0.13 meV per atom in nine of ten, but about one magnetic run in fifty ended in another state."}, "notes": ["The hull is built from a list of measured and predicted phases of these elements, in the same method. Most of those were relaxed by a learned potential and then loosely by DFT, which in a few left the potential's cell as it was.", "The energies of the metals with a U, and of O₂, F₂ and Cl₂, each have a shift that is fitted to measured formation enthalpies.", "In our tests on fluorides of Cr and Co, the method favoured the metal's higher valence by about 0.2 eV per metal atom, which bears on the energy above the hull.", "A label such as Cu1 counts that element's sites, in the structure's order.", "The formation energy is relative to Cu's fitted energy, Mn's fitted energy and F₂'s fitted energy.", "Our list of phases has no other structure of this formula, so none was compared.", "Its gap is called direct or indirect in the zone of the magnetic cell, which is twice as large as the crystal's primitive cell and folds its bands.", "In our tests on five chlorides and bromides, the gap in r²SCAN with a U was up to 1.5 eV too narrow. We have tested no fluoride, whose gap may be several eV too narrow.", "r²SCAN+U can choose the wrong magnetic order, or give one to a crystal that really has none.", "Where Cu is beyond divalent, the gap and the moments can be false: r²SCAN with a U gave both to LaCuO₃, whose films are paramagnetic metals (Wang et al., arXiv:2504.07369, 2025).", "With a U, an order of the d orbitals can distort a crystal far more than it really does."], "caution": "Some of these results are doubtful; see the notes after them.", "values": {"formation_energy_eV_per_atom": -2.075, "energy_above_hull_meV_per_atom": 99, "band_gap_eV": 1.9, "gap_is_direct": false, "least_direct_gap_eV": 2.0, "density_g_per_cm3": 4.63, "volume_Å3_per_atom": 10.88, "magnetic_order": "antiferromagnetic", "kind_of_order_is_decided_in_this_method": false, "net_moment_μB_per_formula_unit": 0.0, "dimensions_of_bonding": 3, "is_polar": true, "nearest_neighbours_Å": {"Mn–F": 1.77, "Cu–F": 1.83}, "neighbours": {"Cu1": "6 F (2 at 1.91, 2 at 2.04 and 2 at 2.13 Å) [CuF₆ octahedron, uneven bonds, angles 87 to 95°]", "Cu2": "6 F (2 at 1.83, 2 at 2.20 and 2 at 2.24 Å, the nearest two 162° apart) [CuF₆ octahedron, uneven bonds, angles 69 to 106°]", "Mn": "6 F (2 at 1.77, 2 at 1.80 and 2 at 1.92 Å) [MnF₆ octahedron, angles 81 to 100°]", "F1": "2 Cu at 1.83 and 2.04 Å (146° apart)", "F2 and F4": "1 Mn at 1.77 to 1.80 Å and 1 Cu at 2.13 to 2.24 Å (Mn–F–Cu 139 to 177°)", "F3": "2 Cu at 1.91 and 2.20 Å and 1 Mn at 1.92 Å"}, "shortest_distances_of_other_pairs_Å": {"Cu–Mn": 3.27, "Cu–Cu": 3.56}, "lowest_mixture_of_other_formulas": [{"formula": "CuMnF6", "space_group": "P-1", "share_of_atoms": 0.727, "formation_energy_eV_per_atom": -2.284, "structure_is_from": "OQMD"}, {"formula": "CuF2", "space_group": "P2_1/c", "share_of_atoms": 0.273, "formation_energy_eV_per_atom": -1.878, "structure_is_from": "the Materials Project"}], "energy_above_that_mixture_meV_per_atom": 99}, "structure": {"cell": {"a": 6.288, "b": 6.61, "c": 11.518}, "sites": [["Cu", "4a", 0, 0, 0], ["Cu", "4a", 0, 0, 0.3558], ["Mn", "4a", 0, 0, 0.6399], ["F", "8c", 0, 0.2269, 0.8801], ["F", "8c", 0, 0.2283, 0.1302], ["F", "8d", 0.198, 0, 0.5134], ["F", "8d", 0.2152, 0, 0.7386]], "relaxed_in": "r²SCAN+U (U = 3 eV on Cu and 1.7 eV on Mn)", "before_relaxation": {"source": "a calculated one from the Open Quantum Materials Database", "space_group": "I-4", "cell": {"a": 4.574, "c": 10.355}, "sites": [["Cu", "4e", 0, 0, 0.3217], ["Mn", "2a", 0, 0, 0], ["F", "8g", 0.1899, 0.2123, 0.1769], ["F", "8g", 0.2102, 0.7438, 0.5604]]}}, "notes_on_the_results": {"notes": ["DFT reaches this structure both by itself and after a learned potential has taken the relaxation's first steps. No distortion of lower symmetry was looked for, except any that an order of spins or orbitals brings, so the crystal may be unstable against one.", "The crystal's relaxation began in space group I-4 with 11 atoms in the primitive cell, and didn't keep that symmetry.", "The magnetic order is undecided, since the states that were compared may fill their orbitals differently.", "Against the structure on which the magnetic orders were first compared, the lowest one's relaxation strains the crystal by up to 2.6% and shifts atoms by up to 0.50 Å.", "Occupations of the d shells' natural orbitals, out of 1 for each spin, with U = 3 eV on Cu and 1.7 eV on Mn: Cu1, majority 1.00, 0.99 × 4 and minority 1.00, 0.99 × 3, 0.16; Cu2, majority 1.00, 0.99 × 3, 0.98 and minority 1.00, 0.99 × 3, 0.20; Mn, majority 0.99 × 3, 0.40, 0.39 and minority 0.29, 0.27, 0.14 × 3.", "The electrons with a U may settle in several states, and this is the lowest that a search found in this cell. The orbitals with a U have less symmetry than the starting structure, and the atoms were free to follow."]}, "run_times": {"relaxation_and_ground_state": ["The learned potential PET-OMat, first guess at the structure, which DFT may not use (11 atoms): 11 s on 4 vCPUs (AMD EPYC).", "r²SCAN+U single point, 40 runs: from 10 s (11 atoms, 75 k-points, light settings) to 44 s (11 atoms, 243 k-points, spin-polarised, light settings) on 4 vCPUs (AMD EPYC), summing to 15 min.", "r²SCAN+U single point, 25 runs (spin-polarised): from 12 s (22 atoms, 128 k-points, light settings) to 47 s (22 atoms, 216 k-points) on 16 vCPUs (AMD EPYC), summing to 9.7 min.", "r²SCAN+U search for the lowest filling of the orbitals, 4 runs (spin-polarised, light settings): from 21 s (11 atoms, 32 k-points) to 49 s (22 atoms, 3×3×3 k-mesh) on 4 vCPUs (AMD EPYC), summing to 2.6 min.", "r²SCAN+U relaxation, 17 runs (spin-polarised): from 12 s (11 atoms, 144 k-points, 7 steps) to 2.2 min (22 atoms, 180 k-points, 12 steps) on 16 vCPUs (AMD EPYC), summing to 14 min.", "r²SCAN+U relaxation (11 atoms, 75 k-points, spin-polarised, 5 steps): 24 s on 4 vCPUs (AMD EPYC).", "r²SCAN+U single point, 4 runs (11 atoms, spin-polarised, light settings): from 28 s to 62 s (both of those: 200 k-points) on 4 vCPUs (AMD EPYC), summing to 2.7 min.", "r²SCAN+U single point, 4 runs (22 atoms, spin-polarised, light settings): from 12 s (100 k-points) to 58 s (128 k-points) on 16 vCPUs (AMD EPYC), summing to 2.3 min.", "r²SCAN+U single point with band energies, 2 runs (22 atoms, 180 k-points, spin-polarised): 31 s (bands at 20 k-points) and 41 s (bands at 64 k-points) on 16 vCPUs (AMD EPYC).", "Together these used 8.7 vCPU-hours."]}}